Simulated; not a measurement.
{"formula": "La2SiBC", "space_group": "P2_1/m", "property": "optical response and colour of a metal", "method": {"name": "r²SCAN", "program": "dft", "known_error": "In our tests on 21 metals, its reflectance near 633 nm missed the measured one by 4 percentage points in the median, but by 19 to 28 in copper, TiN and AuAl₂, and in an earlier test by 38 in VN."}, "notes": ["The spectrum is that of independent particles, without local fields or spin–orbit coupling. The free electrons' damping isn't calculated, but taken as 0.1 eV. The transitions between bands are smeared by 0.1 eV, and their lifetimes, which would smooth peaks and dips, are left out.", "A reflectance is a flat surface's at normal incidence, and the colour is that of its mirror reflection in daylight. They and ε are means over polarisations. The film is free-standing and has that mean ε, and the sunlight is AM1.5G. The sphere is far smaller than the wavelength, and a value for a range is a mean over photon energy.", "r²SCAN misplaces the f levels of La, so the transitions from or to them are unreliable.", "The lowest plasmon is taken as the first energy at which ε₁ rises through zero with an ε₂ under 2, or under 5 if that zero is sharp. The strongest peak of energy loss can lie far higher. Over 8 eV ε₁ often grazes zero, so the plasmon can be many eV wide, and another zero could have counted. Its energy hasn't been tested against measurement."], "structure": {"cell": {"a": 6.468, "b": 3.751, "c": 8.682, "beta": 109.19}, "sites": [["La", "2e", 0.2184, 0.25, 0.3974], ["La", "2e", 0.2234, 0.25, 0.9617], ["Si", "2e", 0.6369, 0.25, 0.2905], ["B", "2e", 0.5592, 0.25, 0.7586], ["C", "2e", 0.8083, 0.25, 0.8258]], "relaxed_in": "r²SCAN", "starting_structure": "a calculated one from the Alexandria database"}, "values": {"unscreened_plasma_energy_of_free_electrons_eV": 2.75, "least_unscreened_plasma_energy_over_polarisations_eV": 2.02, "polarisation_of_plasmon_and_onset": "in the direction in which the crystal conducts best", "lowest_plasmon_eV": 13.1, "interband_onset_eV": null, "reflectance_percent": {"450 nm": 35, "550 nm": 37, "633 nm": 41, "650 nm": 41}, "permittivity_at_633_nm": {"ε1": 3.6, "ε2": 11}, "interband_ε2": {"0.5 eV": 23, "0.75 eV": 18, "1 eV": 22, "1.25 eV": 17, "1.5 eV": 14, "2 eV": 11, "3 eV": 9.3, "5 eV": 8.9}, "colour_CIELAB": {"L*": 68, "a*": 2, "b*": 3, "C*": 4}, "sunlight_absorbed_by_an_opaque_piece_percent": 56, "daylight_through_a_10_nm_film_percent": 40, "width_of_hyperbolic_range_eV": 0.0, "absorption_of_a_small_sphere_in_water_um2_per_um3": {"400 to 700 nm": 17, "700 to 1350 nm": 7.4}, "mean_interband_ε2_from_800_to_2500_nm": 19}, "ground_state": {"method": "r²SCAN", "program": "dft", "energy_above_hull_meV_per_atom": 67, "magnetic_order": "none"}, "notes_on_the_results": {"notes": ["The free electrons' plasma energy is 2.75 eV (3.7 along b, 2.2 nearly perpendicular to the bc plane and 2.0 at 5° from c). The plasmon is given for light polarised in the direction in which the crystal conducts best. That polarisation's ε₁ first rises through zero at 0.90 eV, but with an ε₂ of 26 that is too damped to count as a plasmon. The lowest zero that is sharp, or has little loss, is the plasmon at 13.10 eV.", "Up to 8 eV, the mean ε₂ of the transitions between bands has a local peak of 22 at 1.0 eV. For light polarised in the direction in which the crystal conducts best, the ε₂ of the transitions between bands is already over 1 at 0.3 eV, the lowest energy that is looked at, so no onset is given. A clear window, in which it stays under 1 just above the plasmon, is looked for only where the plasmon lies under 5 eV.", "At 633 nm, by axis, ε is −0.53 + 12i along b, 3.1 + 9.4i at 14° from c and 8.3 + 12i at 33° from a. Depending on the polarisation, the reflectance runs from 36 to 47%, a contrast of 11 points.", "The absorption of a small sphere of it in water has no strong, clear peak between 0.5 and 5 eV, but rises to 49 μm² per μm³ by 5 eV. The sphere's plasmon needs ε₁ near −3.5 and a small ε₂.", "From 4.77 eV to 6.41 eV, ε₁ is negative for one polarisation and positive for another, and that is the widest of several such stretches. But to count as hyperbolic it has to be larger in size than ε₂ in both, and no such range is 0.05 eV wide. Within that stretch it comes nearest at 5.05 eV, where ε is −2.2 + 9.0i along b and 2.4 + 9.7i at 19° from c."]}, "run_times": {"this_property": ["r²SCAN single point with independent-particle optics (10 atoms, 300 k-points, 150-point k-mesh for the optics, 140 bands, k·p interpolation between the k-points): 94 s on 4 vCPUs (AMD EPYC)."]}}